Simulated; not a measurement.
{"series": "on β-Si₃N₄(0001) with 6.0 NH₂ and 6.0 NH per nm²: first SiH₂L₂ binds at N–H and loses L as HL; and in this step NH₃ replaces the grafted group's L with NH₂, releasing HL", "what_changes": "the ligand L", "about": "These values are gathered from the members' own records, and the series may have further members that aren't given here. A pair of members is compared in the methods that have both. The methods disagree on it if two put it in opposite orders, each by more than any stated margin, and it's otherwise too close to tell if one is within that margin. Signs are counted likewise. A percentage is null where the mean size is within the margin. Agreement between methods doesn't show that they're right.", "quantities": [{"quantity": "the barrier from the lowest earlier minimum on the surface to the saddle, in eV"}, {"quantity": "the largest rise on the whole way from the reactants to the products, any desorption included, in eV", "methods_and_checks": ["Plane-wave PAW DFT on slabs in the DFT code, with no zero-point terms. A learned potential proposed the structures, r²SCAN+rVV10 converged them, and any other method is a single point on those. This sort of step missed our check against measurements. Against 4 measured apparent activation energies, of silanes with silica's OH and of water with Al–CH₃, with zero-point terms added, r²SCAN+rVV10 was off by 0.27 eV on average (31% of their mean size), and too low in 2. On the same structures the error was 0.26 eV (30%) in HSE06-D3(BJ), 0.28 eV (33%) in rev-vdW-DF2, 0.48 eV (56%) in RPBE. Of 5 differences over 0.3 eV between those cases, r²SCAN+rVV10 had the right sign in 3, and was off by 0.45 eV (55%) on average. One reference was measured in supercritical CO₂, and one is our slope through two measured rates. No barrier of a metal precursor, or on a nitride, was checked. As a rough test of energies, one molecule's ligand exchanges in r²SCAN+rVV10 released this share of a whole cycle's measured heat, which includes the film's condensation: 72% for Al₂O₃. RPBE has no dispersion term, so can put a state that dispersion binds, as it does a large adsorbed molecule, far too high. The methods' agreement is therefore also counted without it. A value “on a cluster” is a hybrid's on the slab, corrected to the named method on a cluster that is cut from it, and so isn't independent of that hybrid's."], "members": [{"member": "Cl", "r²SCAN+rVV10": 0.92, "CCSD(T) on a cluster": 0.84, "HSE06-D3(BJ)": 0.95, "rev-vdW-DF2": 0.88, "RPBE": 0.73, "ωB97M-V": 0.88}, {"member": "I", "r²SCAN+rVV10": 1.08, "CCSD(T) on a cluster": 0.85, "HSE06-D3(BJ)": 1.21, "rev-vdW-DF2": 0.91, "RPBE": 0.51, "ωB97M-V": 0.98}, {"member": "NEt₂", "r²SCAN+rVV10": 1.42, "CCSD(T) on a cluster": 1.63, "HSE06-D3(BJ)": 1.44, "rev-vdW-DF2": 1.31, "RPBE": 1.37, "ωB97M-V": 1.6}, {"member": "NHtBu", "r²SCAN+rVV10": 1.4, "CCSD(T) on a cluster": 1.59, "HSE06-D3(BJ)": 1.46, "rev-vdW-DF2": 1.38, "RPBE": 1.48, "ωB97M-V": 1.56}], "agreement": {"margin": 0.03, "all methods but CCSD(T) on a cluster and RPBE": {"on_each_member's_sign": {"agree": 4, "disagree": 0}, "on_each_pair's_order": {"agree": 4, "disagree": 1, "too_close_to_tell": 1}}, "all methods": {"on_each_member's_sign": {"agree": 4, "disagree": 0}, "on_each_pair's_order": {"agree": 4, "disagree": 2}}, "HSE06-D3(BJ) against r²SCAN+rVV10": {"on_each_member's_sign": {"agree": 4, "disagree": 0}, "on_each_pair's_order": {"agree": 5, "disagree": 0, "too_close_to_tell": 1}, "mean_difference": 0.06, "mean_absolute_difference_as_percent_of_the_mean_size": 5.0, "mean_absolute_difference_in_changes_between_members_as_percent_of_their_mean_size": 19.8}, "rev-vdW-DF2 against r²SCAN+rVV10": {"on_each_member's_sign": {"agree": 4, "disagree": 0}, "on_each_pair's_order": {"agree": 4, "disagree": 0, "too_close_to_tell": 2}, "mean_difference": -0.085, "mean_absolute_difference_as_percent_of_the_mean_size": 7.1, "mean_absolute_difference_in_changes_between_members_as_percent_of_their_mean_size": 28.6}, "ωB97M-V against r²SCAN+rVV10": {"on_each_member's_sign": {"agree": 4, "disagree": 0}, "on_each_pair's_order": {"agree": 5, "disagree": 0, "too_close_to_tell": 1}, "mean_difference": 0.05, "mean_absolute_difference_as_percent_of_the_mean_size": 10.0, "mean_absolute_difference_in_changes_between_members_as_percent_of_their_mean_size": 57.1}, "CCSD(T) on a cluster against r²SCAN+rVV10": {"on_each_member's_sign": {"agree": 4, "disagree": 0}, "on_each_pair's_order": {"agree": 4, "disagree": 0, "too_close_to_tell": 2}, "mean_difference": 0.0225, "mean_absolute_difference_as_percent_of_the_mean_size": 14.7, "mean_absolute_difference_in_changes_between_members_as_percent_of_their_mean_size": 87.4}, "RPBE against r²SCAN+rVV10": {"on_each_member's_sign": {"agree": 4, "disagree": 0}, "on_each_pair's_order": {"agree": 4, "disagree": 1, "too_close_to_tell": 1}, "mean_difference": -0.182, "mean_absolute_difference_as_percent_of_the_mean_size": 18.5, "mean_absolute_difference_in_changes_between_members_as_percent_of_their_mean_size": 114.8}}}, {"quantity": "the saddle's energy from the gas, in eV"}, {"quantity": "the adsorption energy, in eV", "methods_and_checks": ["Plane-wave PAW DFT on slabs in the DFT code, with no zero-point terms. A learned potential proposed the structures, r²SCAN+rVV10 converged them, and any other method is a single point on those. This sort of step missed our check against measurements. Against 4 measured apparent activation energies, of silanes with silica's OH and of water with Al–CH₃, with zero-point terms added, r²SCAN+rVV10 was off by 0.27 eV on average (31% of their mean size), and too low in 2. On the same structures the error was 0.26 eV (30%) in HSE06-D3(BJ), 0.28 eV (33%) in rev-vdW-DF2, 0.48 eV (56%) in RPBE. Of 5 differences over 0.3 eV between those cases, r²SCAN+rVV10 had the right sign in 3, and was off by 0.45 eV (55%) on average. One reference was measured in supercritical CO₂, and one is our slope through two measured rates. No barrier of a metal precursor, or on a nitride, was checked. As a rough test of energies, one molecule's ligand exchanges in r²SCAN+rVV10 released this share of a whole cycle's measured heat, which includes the film's condensation: 72% for Al₂O₃. RPBE has no dispersion term, so can put a state that dispersion binds, as it does a large adsorbed molecule, far too high. The methods' agreement is therefore also counted without it. A value “on a cluster” is a hybrid's on the slab, corrected to the named method on a cluster that is cut from it, and so isn't independent of that hybrid's."], "members": [{"member": "Cl", "r²SCAN+rVV10": -0.32, "CCSD(T) on a cluster": -0.28, "HSE06-D3(BJ)": -0.32, "rev-vdW-DF2": -0.29, "RPBE": -0.01, "ωB97M-V": -0.3}, {"member": "I", "r²SCAN+rVV10": -0.33, "CCSD(T) on a cluster": -0.29, "HSE06-D3(BJ)": -0.34, "rev-vdW-DF2": -0.3, "RPBE": 0.0, "ωB97M-V": -0.32}, {"member": "NEt₂", "r²SCAN+rVV10": -0.31, "CCSD(T) on a cluster": -0.29, "HSE06-D3(BJ)": -0.3, "rev-vdW-DF2": -0.25, "RPBE": 0.14, "ωB97M-V": -0.29}, {"member": "NHtBu", "r²SCAN+rVV10": -0.37, "CCSD(T) on a cluster": -0.35, "HSE06-D3(BJ)": -0.38, "rev-vdW-DF2": -0.35, "RPBE": 0.06, "ωB97M-V": -0.36}], "agreement": {"margin": 0.03, "all methods but CCSD(T) on a cluster and RPBE": {"on_each_member's_sign": {"agree": 4, "disagree": 0}, "on_each_pair's_order": {"agree": 3, "disagree": 0, "too_close_to_tell": 3}}, "all methods": {"on_each_member's_sign": {"agree": 0, "disagree": 2, "too_close_to_tell": 2}, "on_each_pair's_order": {"agree": 1, "disagree": 2, "too_close_to_tell": 3}}, "HSE06-D3(BJ) against r²SCAN+rVV10": {"on_each_member's_sign": {"agree": 4, "disagree": 0}, "on_each_pair's_order": {"agree": 3, "disagree": 0, "too_close_to_tell": 3}, "mean_difference": -0.0025, "mean_absolute_difference_as_percent_of_the_mean_size": 2.3, "mean_absolute_difference_in_changes_between_members_as_percent_of_their_mean_size": 36.8}, "rev-vdW-DF2 against r²SCAN+rVV10": {"on_each_member's_sign": {"agree": 4, "disagree": 0}, "on_each_pair's_order": {"agree": 3, "disagree": 0, "too_close_to_tell": 3}, "mean_difference": 0.035, "mean_absolute_difference_as_percent_of_the_mean_size": 10.5, "mean_absolute_difference_in_changes_between_members_as_percent_of_their_mean_size": 63.2}, "ωB97M-V against r²SCAN+rVV10": {"on_each_member's_sign": {"agree": 4, "disagree": 0}, "on_each_pair's_order": {"agree": 3, "disagree": 0, "too_close_to_tell": 3}, "mean_difference": 0.015, "mean_absolute_difference_as_percent_of_the_mean_size": 4.5, "mean_absolute_difference_in_changes_between_members_as_percent_of_their_mean_size": 21.1}, "CCSD(T) on a cluster against r²SCAN+rVV10": {"on_each_member's_sign": {"agree": 4, "disagree": 0}, "on_each_pair's_order": {"agree": 3, "disagree": 0, "too_close_to_tell": 3}, "mean_difference": 0.03, "mean_absolute_difference_as_percent_of_the_mean_size": 9.0, "mean_absolute_difference_in_changes_between_members_as_percent_of_their_mean_size": 42.1}, "RPBE against r²SCAN+rVV10": {"on_each_member's_sign": {"agree": 0, "disagree": 2, "too_close_to_tell": 2}, "on_each_pair's_order": {"agree": 1, "disagree": 2, "too_close_to_tell": 3}, "mean_difference": 0.38, "mean_absolute_difference_as_percent_of_the_mean_size": 114.3, "mean_absolute_difference_in_changes_between_members_as_percent_of_their_mean_size": 273.7}}}, {"quantity": "the reaction energy, in eV", "methods_and_checks": ["Plane-wave PAW DFT on slabs in the DFT code, with no zero-point terms. A learned potential proposed the structures, r²SCAN+rVV10 converged them, and any other method is a single point on those. This sort of step missed our check against measurements. Against 4 measured apparent activation energies, of silanes with silica's OH and of water with Al–CH₃, with zero-point terms added, r²SCAN+rVV10 was off by 0.27 eV on average (31% of their mean size), and too low in 2. On the same structures the error was 0.26 eV (30%) in HSE06-D3(BJ), 0.28 eV (33%) in rev-vdW-DF2, 0.48 eV (56%) in RPBE. Of 5 differences over 0.3 eV between those cases, r²SCAN+rVV10 had the right sign in 3, and was off by 0.45 eV (55%) on average. One reference was measured in supercritical CO₂, and one is our slope through two measured rates. No barrier of a metal precursor, or on a nitride, was checked. As a rough test of energies, one molecule's ligand exchanges in r²SCAN+rVV10 released this share of a whole cycle's measured heat, which includes the film's condensation: 72% for Al₂O₃. RPBE has no dispersion term, so can put a state that dispersion binds, as it does a large adsorbed molecule, far too high. The methods' agreement is therefore also counted without it. A value “on a cluster” is a hybrid's on the slab, corrected to the named method on a cluster that is cut from it, and so isn't independent of that hybrid's."], "members": [{"member": "Cl", "r²SCAN+rVV10": 0.61, "CCSD(T) on a cluster": 0.56, "HSE06-D3(BJ)": 0.63, "rev-vdW-DF2": 0.59, "RPBE": 0.64, "ωB97M-V": 0.58}, {"member": "I", "r²SCAN+rVV10": 0.5, "CCSD(T) on a cluster": 0.44, "HSE06-D3(BJ)": 0.61, "rev-vdW-DF2": 0.47, "RPBE": 0.5, "ωB97M-V": 0.45}, {"member": "NEt₂", "r²SCAN+rVV10": 0.13, "CCSD(T) on a cluster": 0.21, "HSE06-D3(BJ)": 0.14, "rev-vdW-DF2": 0.12, "RPBE": -0.36, "ωB97M-V": 0.19}, {"member": "NHtBu", "r²SCAN+rVV10": 0.09, "CCSD(T) on a cluster": 0.14, "HSE06-D3(BJ)": 0.11, "rev-vdW-DF2": 0.08, "RPBE": -0.21, "ωB97M-V": 0.12}], "agreement": {"margin": 0.03, "all methods but CCSD(T) on a cluster and RPBE": {"on_each_member's_sign": {"agree": 4, "disagree": 0}, "on_each_pair's_order": {"agree": 4, "disagree": 0, "too_close_to_tell": 2}}, "all methods": {"on_each_member's_sign": {"agree": 2, "disagree": 2}, "on_each_pair's_order": {"agree": 4, "disagree": 1, "too_close_to_tell": 1}}, "HSE06-D3(BJ) against r²SCAN+rVV10": {"on_each_member's_sign": {"agree": 4, "disagree": 0}, "on_each_pair's_order": {"agree": 4, "disagree": 0, "too_close_to_tell": 2}, "mean_difference": 0.04, "mean_absolute_difference_as_percent_of_the_mean_size": 12.0, "mean_absolute_difference_in_changes_between_members_as_percent_of_their_mean_size": 15.5}, "rev-vdW-DF2 against r²SCAN+rVV10": {"on_each_member's_sign": {"agree": 4, "disagree": 0}, "on_each_pair's_order": {"agree": 6, "disagree": 0}, "mean_difference": -0.0175, "mean_absolute_difference_as_percent_of_the_mean_size": 5.3, "mean_absolute_difference_in_changes_between_members_as_percent_of_their_mean_size": 3.6}, "ωB97M-V against r²SCAN+rVV10": {"on_each_member's_sign": {"agree": 4, "disagree": 0}, "on_each_pair's_order": {"agree": 6, "disagree": 0}, "mean_difference": 0.0025, "mean_absolute_difference_as_percent_of_the_mean_size": 12.8, "mean_absolute_difference_in_changes_between_members_as_percent_of_their_mean_size": 20.2}, "CCSD(T) on a cluster against r²SCAN+rVV10": {"on_each_member's_sign": {"agree": 4, "disagree": 0}, "on_each_pair's_order": {"agree": 6, "disagree": 0}, "mean_difference": 0.005, "mean_absolute_difference_as_percent_of_the_mean_size": 18.0, "mean_absolute_difference_in_changes_between_members_as_percent_of_their_mean_size": 26.9}, "RPBE against r²SCAN+rVV10": {"on_each_member's_sign": {"agree": 2, "disagree": 2}, "on_each_pair's_order": {"agree": 5, "disagree": 1}, "mean_difference": -0.19, "mean_absolute_difference_as_percent_of_the_mean_size": 61.7, "mean_absolute_difference_in_changes_between_members_as_percent_of_their_mean_size": 96.4}}}]}